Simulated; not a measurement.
{"formula": "Ta2W5Mo5", "space_group": "C2/m", "property": "relaxed structure and formation energy", "method": {"name": "r²SCAN", "program": "dft", "known_error": "On alloys and other crystals with few anions or none in our tests, it missed measured formation enthalpies by 0.05 eV per atom and volumes by 1.5% on average. Its competing phases and elements may have used any of our builds. Put on one zero, their energies agreed within 0.13 meV per atom in nine of ten, but about one magnetic run in fifty ended in another state."}, "notes": ["A learned potential took the relaxation's first steps, and DFT finished it. No distortion of lower symmetry was looked for, except any that an order of spins or orbitals brings, so the crystal may be unstable against one.", "The values with spin–orbit coupling rest on a further run, with no atom moved. All the others leave it out.", "The hull is built from a list of measured and predicted phases of these elements, in the same method. Most of those were relaxed by a learned potential and then loosely by DFT, which in a few left the potential's cell as it was.", "In our tests the cohesive energies of 22 transition metals missed by 0.4 eV per atom on average, and a compound carries its elements' errors in proportion.", "The states at the Fermi level are averaged over about 0.1 eV.", "A label such as W1 counts that element's sites, in the structure's order.", "The formation energy is relative to bcc Ta, bcc W and bcc Mo.", "Our list of phases has no other structure of this formula, so none was compared."], "values": {"formation_energy_eV_per_atom": -0.074, "energy_above_hull_meV_per_atom": 27, "cohesive_energy_eV_per_atom": 7.07, "band_gap_eV": 0.0, "states_at_fermi_level_per_eV_per_atom": 0.42, "unenhanced_sommerfeld_coefficient_mJ_per_K2_per_mol_of_atoms": 1.0, "density_g_per_cm3": 15.16, "volume_Å3_per_atom": 16.08, "magnetic_order": "none", "formation_energy_with_spin_orbit_eV_per_atom": -0.07, "band_gap_with_spin_orbit_eV": 0.0, "states_at_fermi_level_with_spin_orbit_per_eV_per_atom": 0.42, "dimensions_of_bonding": 3, "is_polar": false, "nearest_neighbours_Å": {"W–Mo": 2.7, "Mo–Mo": 2.75, "Ta–W": 2.76}, "neighbours": {"Ta": "7 W (2 at 2.76, 4 at 2.78 and 1 at 3.16 Å), 5 Mo (2 at 2.77 and 3 at 3.18 Å) and 2 Ta at 3.18 Å", "W1": "6 Mo (4 at 2.75 and 2 at 3.20 Å), 4 Ta at 2.76 Å and 4 W (2 at 3.18 and 2 at 3.20 Å)", "W2": "7 Mo (6 at 2.70 to 2.76 and 1 at 3.16 Å), 2 Ta at 2.78 Å and 5 W at 3.14 to 3.22 Å", "W3": "5 Mo (2 at 2.73, 2 at 2.75 and 1 at 3.22 Å), 6 W (2 at 2.76 and 4 at 3.14 to 3.22 Å) and 3 Ta (2 at 2.78 and 1 at 3.16 Å)", "Mo1": "8 W (4 at 2.75 and 4 at 2.76 Å), 4 Mo (2 at 3.16 and 2 at 3.18 Å) and 2 Ta at 3.18 Å", "Mo2": "6 W (4 at 2.70 to 2.73 and 2 at 3.20 to 3.22 Å), 6 Mo (2 at 2.76, 2 at 3.16 and 2 at 3.18 Å) and 2 Ta at 2.77 Å", "Mo3": "7 Mo (4 at 2.75 to 2.76 and 3 at 3.16 to 3.18 Å), 5 W (4 at 2.75 and 1 at 3.16 Å) and 2 Ta at 3.18 Å"}, "lowest_mixture_of_other_formulas": [{"formula": "Ta2W3Mo4", "space_group": "P-3m1", "share_of_atoms": 0.656, "formation_energy_eV_per_atom": -0.131, "structure_is_from": "Alexandria"}, {"formula": "TaW5Mo6", "space_group": "Immm", "share_of_atoms": 0.25, "formation_energy_eV_per_atom": -0.059, "structure_is_from": "Alexandria"}, {"formula": "W", "share_of_atoms": 0.094}], "energy_above_that_mixture_meV_per_atom": 27}, "structure": {"cell": {"a": 13.475, "b": 3.18, "c": 10.063, "beta": 116.5}, "sites": [["Ta", "4i", 0.4163, 0, 0.7501], ["W", "2a", 0, 0, 0], ["W", "4i", 0.0857, 0, 0.7502], ["W", "4i", 0.1674, 0, 0.503], ["Mo", "2d", 0, 0.5, 0.5], ["Mo", "4i", 0.2522, 0, 0.2502], ["Mo", "4i", 0.3332, 0, 0.0004]], "relaxed_in": "r²SCAN", "before_relaxation": {"source": "a calculated one from the Alexandria database", "space_group": "C2/m", "cell": {"a": 13.534, "b": 3.197, "c": 10.112, "beta": 116.56}, "sites": [["Ta", "4i", 0.4163, 0, 0.7501], ["W", "2a", 0, 0, 0], ["W", "4i", 0.0854, 0, 0.7502], ["W", "4i", 0.1674, 0, 0.5029], ["Mo", "2d", 0, 0.5, 0.5], ["Mo", "4i", 0.252, 0, 0.2501], ["Mo", "4i", 0.3333, 0, 0.0004]]}}, "notes_on_the_results": {"notes": ["The relaxed crystal is itself among the listed phases, one from Alexandria.", "No lower state came from starting with parallel spins."]}, "run_times": {"relaxation_and_ground_state": ["The learned potential PET-MAD, first guess at the structure, which DFT may not use (12 atoms): 16 s on 4 vCPUs (AMD EPYC).", "r²SCAN single point, 2 runs (12 atoms): 16 s (225 k-points, light settings) and 17 s (54 k-points, spin-polarised) on 4 vCPUs (AMD EPYC).", "r²SCAN single point, 3 runs (12 atoms): from 13 s (225 k-points, spin-polarised, light settings) to 17 s (480 k-points) on 16 vCPUs (AMD EPYC), summing to 44 s.", "r²SCAN relaxation, 2 runs (12 atoms): 15 s (225 k-points, 6 steps) and 24 s (480 k-points, 5 steps) on 16 vCPUs (AMD EPYC).", "r²SCAN single point with band energies (12 atoms, 240 k-points, bands at 314 k-points): 20 s on 16 vCPUs (AMD EPYC).", "r²SCAN single point with density of states (12 atoms, 108 k-points, 864-point k-mesh for the density of states): 15 s on 16 vCPUs (AMD EPYC).", "r²SCAN+SOC single point with density of states (12 atoms, 108 k-points, 864-point k-mesh for the density of states): 40 s on 16 vCPUs (AMD EPYC).", "Together these used 45 vCPU-minutes."]}}